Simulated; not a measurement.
{"formula": "CoPdSb4", "space_group": "P2/m", "property": "electric field gradients and quadrupole couplings", "method": {"name": "r²SCAN", "program": "our DFT code", "known_error": "In our tests on 74 crystals, 83 quadrupole couplings of various elements lay typically 10% from the measured ones, and within 25% four times in five, though small ones can be far off."}, "notes": ["The gradients are for atoms at rest. Vzz is the tensor's principal value of largest size. A coupling is the size of eQVzz/h, for the isotope's tabulated quadrupole moment Q (Stone, IAEA, INDC(NDS)-0833, 2021). A site's number counts its element's sites in the structure's order.", "Spin–orbit coupling is left out, which can move the gradients at and beside Sb. In our tests it moved some heavy elements' by next to nothing, and Bi's in Bi₂Se₃ by over half.", "The gradient at Pd is what is left of large parts that cancel. In our repeats of gradients over 0.3 × 10²¹ V/m² that passed our other checks, our DFT code's and VASP's sizes differed by over a quarter at 3 of 36 sites of Pd and 12 of 55 of Pt.", "The remaining notes are on the crystal's structure and ground state.", "r²SCAN puts the magnetic metals Cr, Fe and Co too low in energy beside many of their compounds, so one that has been made can seem unstable, most of all where that element is among its competing phases."], "caution": "Some of these results are doubtful; see the notes after them.", "structure": {"cell": {"a": 5.328, "b": 3.831, "c": 6.463, "beta": 89.9}, "sites": [["Co", "1a", 0, 0, 0], ["Pd", "1h", 0.5, 0.5, 0.5], ["Sb", "2m", 0.1966, 0, 0.6516], ["Sb", "2n", 0.2762, 0.5, 0.1264]], "relaxed_in": "r²SCAN", "starting_structure": "a calculated one, made by putting other elements into a structure from the Materials Project or the Crystallography Open Database and relaxing it with the learned potential PET-OMat"}, "values": {"sites": {"Co": {"Vzz_1e21_V_per_m2": -0.94, "asymmetry": 0.71, "isotope": "59Co", "quadrupole_coupling_size_MHz": 9.59, "highest_NQR_line_MHz": 1.94}, "Pd": {"Vzz_1e21_V_per_m2": -3.94, "asymmetry": 1.0, "isotope": "105Pd", "quadrupole_coupling_size_MHz": 62.9, "highest_NQR_line_MHz": 16.6}, "Sb1": {"Vzz_1e21_V_per_m2": -16.1, "asymmetry": 0.15, "Vzz_axis": "towards a neighbouring Co", "isotope": "121Sb", "quadrupole_coupling_size_MHz": 212, "highest_NQR_line_MHz": 63.3}, "Sb2": {"Vzz_1e21_V_per_m2": 13.1, "asymmetry": 0.39, "Vzz_axis": "at 77° to its shortest bond (to Co)", "isotope": "121Sb", "quadrupole_coupling_size_MHz": 173, "highest_NQR_line_MHz": 50.3}}}, "ground_state": {"method": "r²SCAN", "program": "our DFT code", "energy_above_hull_meV_per_atom": 8, "magnetic_order": "none"}, "notes_on_the_results": {"notes": ["By Löwdin's projections, Sb1's p orbital along the axis of Vzz holds 1.17 electrons, and the two across it 1.05 each on average; Sb2's p orbital along the axis of Vzz holds 1.01 electrons, and the two across it 1.16 each on average. These counts move charge from anions to cations, so they compare only between sites with like neighbours, and to about 0.03 electron. In our tests an imbalance of under 0.2 electron followed the gradient poorly.", "At Co and Pd, a coarser mesh of k-points may change the gradient by up to a quarter, or by 0.04 × 10²¹ V/m² where it is small.", "Where the asymmetry is near 1, Vzz's sign and axis say little."]}, "run_times": {"this_property": ["Our DFT code, r²SCAN single point with electric field gradients, 2 runs (6 atoms): 17 s (1,344 k-points) and 29 s (2,970 k-points) on 16 vCPUs (AMD EPYC).", "Our DFT code, r²SCAN single point (6 atoms, 640 k-points): 44 s on 4 vCPUs (AMD EPYC).", "Together these used 15 vCPU-minutes."]}}